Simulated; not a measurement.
{"formula": "Sb2S6O21", "space_group": "P-1", "property": "point defect", "of": {"defect": "interstitial Sb"}, "method": {"name": "r²SCAN+rVV10 supercell at one k-point, searched from several starting structures in PBEsol, corrected for its size, and set against HSE06's band edges", "program": "VASP 6.6.1, with our DFT code for the band edges and the permittivity, and pydefect 0.10.1 for the correction", "known_error": "This sort of defect wasn't checked systematically, but donors' levels deeper than 0.1 eV were 0.4 eV from measured ones on average, and anion vacancies' 0.6 eV; formation energies were 0.5 eV off for Schottky and Frenkel pairs, nearly all in halides, and a like calculation of neutral oxygen vacancies was 0.8 eV off."}, "notes": ["Charges from +3 to −3 were calculated, in a supercell of 116 atoms whose images lie 11.1 Å apart. There, at one mean-value k-point, away from Γ, VASP relaxed 22 defect structures with PBEsol, and then, with r²SCAN+rVV10, the best at each charge that the defect held. A relaxation stops, often at its first step in the second functional, once it is predicted to gain under 4 meV more in the first or 8 meV in the second, and that gain is counted. One that runs out of steps may have up to 50 meV left. The size correction (after Kumagai and Oba) uses a static permittivity of 7 to 22 by axis.", "Each charge's spin was chosen at a k-point that splits degenerate levels, and in PBEsol unless another came close there, so a higher one may be the true one. Only its likeliest places were calculated, so a lower one may have been missed. Only the nearest neighbours are listed, so longer bonds may be left out.", "The remaining notes are on the crystal's structure and ground state.", "The gap in r²SCAN+rVV10 is typically 20 to 30% too narrow, by our tests.", "With spin–orbit coupling a gap in r²SCAN+rVV10 is usually too narrow, so it needn't be nearer the real one than the gap without."], "caution": "Some of these results are doubtful; see the notes after them.", "values": {"stable_charges": null, "transition_levels": null, "formation_energy_with_fermi_level_at_valence_band_top_eV": null, "formation_energy_with_fermi_level_in_mid_gap_eV": null}, "structure": {"cell": {"a": 6.625, "b": 9.602, "c": 12.172, "alpha": 87.78, "beta": 83.79, "gamma": 83.77}, "sites": [["Sb", "2i", 0.211, 0.4079, 0.2856], ["Sb", "2i", 0.2356, 0.0819, 0.7436], ["S", "2i", 0.0878, 0.3231, 0.9243], ["S", "2i", 0.1097, 0.7005, 0.4563], ["S", "2i", 0.2863, 0.0247, 0.2078], ["S", "2i", 0.3464, 0.4357, 0.7556], ["S", "2i", 0.4301, 0.8091, 0.9096], ["S", "2i", 0.4722, 0.7721, 0.5469], ["O", "2i", 0.0026, 0.2937, 0.4357], ["O", "2i", 0.0548, 0.3405, 0.0404], ["O", "2i", 0.0667, 0.6255, 0.1454], ["O", "2i", 0.0818, 0.8239, 0.3876], ["O", "2i", 0.0891, 0.5694, 0.4009], ["O", "2i", 0.1129, 0.9655, 0.176], ["O", "2i", 0.1753, 0.1752, 0.8983], ["O", "2i", 0.2331, 0.5619, 0.7216], ["O", "2i", 0.2485, 0.1334, 0.2879], ["O", "2i", 0.272, 0.8993, 0.8556], ["O", "2i", 0.287, 0.4109, 0.8865], ["O", "2i", 0.299, 0.311, 0.7024], ["O", "2i", 0.3269, 0.8427, 0.6272], ["O", "2i", 0.3511, 0.6753, 0.4738], ["O", "2i", 0.3797, 0.7828, 0.0238], ["O", "2i", 0.3799, 0.092, 0.0929], ["O", "2i", 0.4093, 0.1442, 0.5287], ["O", "2i", 0.4009, 0.3499, 0.4057], ["O", "2i", 0.4305, 0.562, 0.2495], ["O", "2i", 0.448, 0.9139, 0.2375], ["O", "2i", 0.4889, 0.311, 0.1562]], "relaxed_in": "r²SCAN+rVV10", "starting_structure": "a measured one from the Crystallography Open Database"}, "ground_state": {"method": "r²SCAN+rVV10", "program": "our DFT code", "energy_above_hull_meV_per_atom": 0, "magnetic_order": "none"}, "notes_on_the_results": {"notes": ["The band edges are HSE06's, by our DFT code, 6.0 eV apart. Aligned by the mean electrostatic potential, HSE06's valence-band top lies 0.66 eV below r²SCAN+rVV10's, and its conduction-band bottom 0.37 eV above r²SCAN+rVV10's, whose gap is 4.95 eV with the supercell's settings. These values leave out spin–orbit coupling, which narrows the ground state's gap by 0.16 eV. Unless it is said below, a deep level stays put while those edges move, so its depth changes by that edge's shift.", "The defect's levels aren't settled, since at a charge of +3 a run didn't finish or didn't settle, and at a charge of −3 the whole cell rearranged. Started from the same rearrangement, the perfect supercell gains nothing that matters in PBEsol, so the rearrangement is the defect's own, and reaches too far for this cell.", "The study goes on without counting those runs of the defect, so none of the numbers below is settled. That leaves no calculated state at a charge of −3, though one there may be stable. It may lie far lower, so any formation energy below may be far too high, and any charge beyond those that were calculated is a guess. As the Fermi level rises through the gap, the defect's charge goes from +3 to 0, then −1, then −2. (+3/0) lies 2.66 eV above the valence-band top and 3.31 eV below the conduction-band bottom. It takes more than one electron at once (negative U), and there the charge +2 lies 0.91 eV higher and +1 lies 0.22 eV higher. (0/−1) lies 2.73 eV above the valence-band top and 3.24 eV below the conduction-band bottom: its hole traps itself on and around one S (one with 3 O neighbours). That comes from the closed shell's own orbital, counted from the band edge, which avoids the self-interaction that spreads such a carrier. This level moves with that edge, so HSE06's shift is no part of its depth. (−1/−2) lies 3.71 eV above the valence-band top and 2.27 eV below the conduction-band bottom.", "At a charge of +3, it has 4 O at 2.08 to 2.43 Å, and one Sb atom has moved 0.7 Å away from it. At a charge of −1, it has 3 O at 1.94 to 2.33 Å, and 2 O atoms have moved 2.7 to 2.8 Å off their sites. At a charge of −2, with one unpaired electron and 78% of the atoms' spin on one S and one O, it has 3 O at 1.95 to 2.33 Å, and 2 O atoms have moved 2.7 to 2.9 Å off their sites. At a charge of 0 the defect has the trapped hole. 33% of its orbital is on one S, with 60% in all on three O nearby. The S's 3 bonds to O, of 1.43 to 1.55 Å, shorten by between 0.00 and 0.05 Å. A bond forms between one O and one Sb, which close from 2.96 to 2.29 Å.", "Formation energy, not settled: 3.04 eV with the Fermi level in mid-gap (−4.70 eV at the valence-band top and −2.21 eV at the conduction-band bottom), under the conditions of growth that favour the defect most, with a chemical potential, counted from the element at 0 K, of −2.70 eV for Sb, in equilibrium with solid Sb₂(SO₄)₃ from OQMD and solid SO₂ from the Materials Project. Under the conditions that favour it least, it costs 1.04 eV more. Where the energy is below zero, the defect would form until it had moved the Fermi level.", "At a charge of 0 the defect can capture an electron from the conduction-band bottom, which frees 3.24 eV. Its luminescence isn't settled, since its levels aren't, so these numbers are only for information. The atoms then move, by 12.3 amu^½ Å in mass-weighted distance, and give 1.98 eV to phonons, so the emission peaks at 1.26 eV. Of that relaxation, 0.42 eV is the correction for the cell's size, mostly for the ions' polarisation beyond it. The motion and its forces are only those within the cell. By the forces that set off that motion, the phonons' mean energy is 75 meV, and so the Huang–Rhys factor is 27. That makes the band 0.91 eV wide at half its height in the cold, and 0.96 eV at 300 K. The two states' parabolas cross 0.20 eV up, which is the classical barrier to capture without light. Any error in HSE06's gap passes into these energies.", "At a charge of +3, −1 and −3 at least one starting structure didn't settle, or rearranged the whole cell, and is left out. The search stops at a charge of +3, though the defect has more electrons to lose. So a level may be missing, and the formation energy too high where the Fermi level is low.", "These further numbers aren't settled. A state at a charge of −3 isn't counted, since the whole cell rearranged. If it is counted, then by r²SCAN+rVV10's own states, at +3, +2, +1, 0, −1, −2 and −3, without the trapped one, (−2/−3) lies 2.11 eV below the conduction-band bottom.", "The remaining notes are on the crystal's structure and ground state.", "The ground state's band edges weren't searched for again with spin–orbit coupling, so its gap with that may be too wide."]}, "run_times": {"this_property": ["Our DFT code, r²SCAN single point, 2 runs (58 atoms): 12 s (12 k-points) and 37 s (60 k-points) on 16 vCPUs (AMD EPYC).", "Our DFT code, r²SCAN single point with band energies, 3 runs (58 atoms): from 29 s (30 k-points, bands at 4 k-points) to 54 s (12 k-points, bands at 87 k-points) on 16 vCPUs (AMD EPYC), summing to 2.1 min.", "Our DFT code, HSE06 single point with band energies (58 atoms, 8 k-points, bands at 4 k-points): 6.4 min on 32 vCPUs (AMD EPYC).", "Our DFT code, r²SCAN DFPT Γ-point phonons, permittivity and Born charges with their ground state (58 atoms, 12 k-points, further k-points of its own for the field's response): 4.3 min on 16 vCPUs (AMD EPYC).", "pydefect, finite-size charge corrections, 33 runs: 2 to 6 s each on 4 vCPUs, summing to 1.8 min.", "Its runs, timed or not, include those on the perfect crystal, and any on an element, but not those behind its hull of competing phases."]}}